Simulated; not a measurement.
{"formula": "SrPtGe", "space_group": "P2_13", "property": "dilute substitutional solute", "of": {"solute": "Y"}, "method": {"name": "r²SCAN supercell, relaxed in a fixed cell and corrected for its strain", "program": "dft", "known_error": "In pure non-magnetic metals, plain r²SCAN missed 22 measured heats of solution by 0.13 eV on average and up to 0.5, 32 changes of volume by 0.6 Å³ and up to 3.8, with transition metals' the worst, and 18 bindings with a vacancy by 0.07 eV and up to 0.2, and all three heats at saturation were 0.3 to 0.7 eV too high; no compound was checked."}, "notes": ["One atom of Y took the place of one of Sr or Ge or Pt in a supercell of 48 atoms that repeats every 11.5 Å, and the atoms were relaxed in the fixed cell. Each of three unlike sites was calculated.", "The values leave out spin–orbit coupling."], "structure": {"cell": {"a": 6.627}, "sites": [["Sr", "4a", 0.1176, 0.1176, 0.1176], ["Pt", "4a", 0.8336, 0.8336, 0.8336], ["Ge", "4a", 0.4156, 0.4156, 0.4156]], "relaxed_in": "r²SCAN", "starting_structure": "a calculated one from the Materials Project"}, "values": {"replaces": "Sr", "heat_of_solution_from_its_element_eV": -1.48, "chemical_potential_of_the_replaced_atom_for_that_heat_from_its_element_eV": -1.69, "heat_of_solution_at_saturation_eV": 0.92, "change_of_volume_Å3_per_solute_atom": -9.7}, "ground_state": {"method": "r²SCAN", "program": "dft", "energy_above_hull_meV_per_atom": 0, "magnetic_order": "none"}, "notes_on_the_results": {"notes": ["Its heat of solution on Sr is −1.48 eV, counted from hcp Y (space group P6_3/mmc, ferromagnetic in r²SCAN, unlike the real metal; the moments lower that metal by about 40 meV per Y atom), so dissolving it gives off heat. That is for the growth of the host that favours the solute most, with a chemical potential, counted from the element at 0 K, of −1.69 eV for Sr, in equilibrium with solid SrPt₂Ge₂ (structure by analogy). The heat would be 0.79 eV on Ge and 1.02 eV on Pt, in the growth that favours each. So those differences needn't be site preferences. The Y prefers the site of Sr to that of Pt by 2.92 eV where the host is grown poorest in Sr, the site of Sr to that of Ge by 1.01 eV where it is poorest in Ge, and the site of Sr to that of Pt by 1.31 eV where it is poorest in Pt. At saturation the heat on Sr is 0.92 eV, with chemical potentials, counted from the elements at 0 K, of −1.18 eV for Y and −0.48 eV for Sr, in equilibrium with solid YPtGe from the Materials Project. The higher the heat at saturation, the less dissolves.", "With the Y on Sr, relaxing moves the nearest atoms: 4 Pt by 0.03 to 0.14 Å inwards; 7 Ge by 0.03 Å inwards on average. The Y ends 0.09 Å off the site, and as nearest neighbours has 7 Pt at 3.22 to 3.86 Å and 7 Ge at 3.26 to 3.87 Å. By the cell's stress and the host's bulk modulus, each atom of Y would shrink the crystal by 9.7 Å³, or 40% of a mean atom's volume. For the fixed cell's strain, 0.01 eV has been taken off its energy there. This state has no moments, and no run started with one on the solute.", "On Ge the Y would change the volume by +19.4 Å³, and has 3 Pt at 2.65 Å. On Pt it would change the volume by +9.4 Å³, ends 1.15 Å off the site, and has 3 Ge at 2.75 Å, 1 Sr at 3.00 Å and 3 Pt at 3.21 Å.", "No site between the atoms was calculated. Each cell was relaxed again after the Y had been pushed 0.3 Å off its place, so that no symmetry could hold it. That gained no more than 0.02 eV. A lower form may still have been missed. Zero-point motion and the entropy of vibrations are left out."]}, "run_times": {"this_property": ["Choice of a supercell: 2 s on 16 vCPUs (AMD EPYC).", "r²SCAN single point, 3 runs (12 atoms, 500 k-points): 26 to 28 s each on 4 vCPUs (AMD EPYC), summing to 82 s.", "r²SCAN single point, 6 runs (48 atoms): from 58 s (3×3×3 k-mesh, spin-polarised) to 89 s (5×5×5 k-mesh) on 16 vCPUs (AMD EPYC), summing to 7.5 min.", "r²SCAN relaxation in a fixed cell, 9 runs (48 atoms, 3×3×3 k-mesh): from 40 s (4 steps) to 2.6 min (7 steps) on 16 vCPUs (AMD EPYC), summing to 14 min.", "Together these used 5.7 vCPU-hours.", "Its runs, timed or not, include those on the perfect crystal, but not any shared ones behind its elements' energies and its competing phases."]}}